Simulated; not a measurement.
{"material": "amorphous Ge₂₄Se₇₆", "family": "selector and phase-change alloys", "design": {"base": "Se", "second": "Ge", "second_percent": 24, "third": null, "third_percent": 0, "fourth": null, "fourth_percent": 0}, "nominal_atomic_percent": {"Ge": 24.0, "Se": 76.0}, "method": "One cell of this glass, which learned potentials quenched from the melt and DFT then relaxed. One cell's values scatter about the glass's. The melts were cooled under a load, which was chosen to bring six trial glasses near their measured densities. So fast a quench leaves more disorder than a real glass has, and the composition may really crystallise or unmix. VASP then calculated the cells in r²SCAN+rVV10 at one k-point, without spin. A cell counts as relaxed if no force is over 0.15 eV/Å. A learned potential proposes how the ions follow a strain or a field, and directions in which it slides are pinned. That can leave one cell's modulus a fifth too high. The moduli are Voigt's averages, an upper bound. Neighbours are counted within 0.4 Å of the sum of their covalent radii but not across four-membered rings, and their means are over the atoms. The mean bond length averages each kind of bond's median. The formation energy is from the elements' crystals and molecules, whose runs had their own cutoff and k-meshes, with no correction. The electrons' responses are plain r²SCAN's. The spectrum is of independent electrons on a finer mesh, with the empty bands raised by HSE06's shift. Tauc's line is fitted where α is 100,000 to 400,000 per cm. The index is at 1550 nm, from that spectrum alone. The index leaves out the defects' absorption, below the Tauc gap or under 0.25 eV in r²SCAN. A nearly gapless cell's index can be a fifth from the others'.", "check_against_measurements": {"summary": "Against measurements on chalcogenide films and glasses, this method's mean error, and its root-mean-square error in a change, were: density 3% low and 4% (32 cases, and 1 with no value); Young's modulus 14% low and 20% (32 cases); index 7% high and 11% (18 cases); dielectric constant κ 4% high and 24% (8 cases, and 2 with no value); Tauc gap 22% low and 29% (27 cases). Over amorphous materials of all sorts, they were 1% high and 2% for 50 bond lengths, and 1% high and 13% for 53 coordination numbers. Between like materials the Tauc gap did no better than predicting no change. There were too few cases to judge dielectric constant κ. No formation energy or thermal conductivity was compared.", "properties": {"density": {"bar": "met", "least_change_taken_as_resolved": "10%"}, "Young's modulus": {"bar": "missed, with an error in a change of 20%, against a bar of 13% and 44% for predicting no change", "least_change_taken_as_resolved": "22%"}, "refractive index": {"bar": "missed, with an error in a change of 11%, against a bar of 3.5% and 22% for predicting no change", "least_change_taken_as_resolved": "13%"}, "mean bond length": {"bar": "missed, with an error in a change of 2.7% among films, against a bar of 2% and 22% for predicting no change", "least_change_taken_as_resolved": "4%"}, "mean coordination number": {"bar": "missed, with an error in a change of 13% (15% among films), against a bar of 10% and 69% for predicting no change", "least_change_taken_as_resolved": "17%"}}, "failed": {"Tauc gap, between like materials": "an error in a change of 29%, against a bar of 9% and 24% for predicting no change"}}, "atoms_in_the_cell": {"Ge": 24, "Se": 76}, "density_g_per_cm3": 4.264, "youngs_modulus_gpa": 12.937, "mean_coordination": 2.48, "mean_bond_length_angstrom": 2.378, "formation_energy_ev_per_atom": -0.14, "static_dielectric_constant": 7.703, "refractive_index": 2.478, "tauc_gap_ev": 1.869, "bulk_modulus_gpa": 11.331, "shear_modulus_gpa": 4.939, "electronic_dielectric_constant": 6.07, "hse06_gap_between_levels_at_gamma_ev": 2.079, "failures": [], "structure_from_the_learned_potential": {"cubic_cell_side_angstrom": 14.477, "positions_angstrom": {"Ge": [[8.299, 13.188, 8.509], [10.514, 5.379, 7.08], [2.402, 9.904, 2.534], [11.328, 13.809, 6.8], [2.001, 8.204, 5.667], [12.338, 0.598, 3.648], [6.241, 5.202, 9.728], [1.575, 7.67, 9.081], [14.476, 13.03, 8.125], [8.472, 7.326, 9.418], [7.274, 10.666, 9.974], [5.73, 13.382, 5.837], [6.909, 5.196, 0.454], [9.213, 0.376, 1.418], [13.654, 6.549, 6.827], [0.525, 2.759, 2.01], [3.717, 0.756, 12.212], [1.574, 13.035, 11.628], [8.516, 7.445, 1.656], [13.547, 4.997, 0.56], [6.149, 13.158, 2.224], [0.425, 6.717, 12.145], [2.644, 0.378, 6.381], [5.472, 3.236, 12.523]], "Se": [[0.167, 12.538, 13.503], [12.275, 7.344, 5.051], [3.895, 12.887, 12.177], [11.786, 12.753, 3.681], [2.672, 9.547, 0.215], [1.205, 4.637, 11.34], [3.702, 14.268, 8.44], [7.83, 7.156, 13.901], [13.866, 10.432, 12.948], [13.68, 0.617, 9.036], [8.098, 10.947, 7.734], [7.41, 12.134, 0.497], [2.733, 12.188, 3.247], [8.269, 8.449, 4.761], [5.418, 3.434, 8.26], [7.573, 3.38, 13.572], [12.14, 11.061, 11.477], [1.135, 1.957, 8.741], [8.115, 3.327, 5.396], [14.452, 2.987, 14.174], [8.834, 3.793, 7.594], [0.536, 6.815, 0.033], [11.286, 5.39, 14.434], [4.373, 0.543, 4.78], [1.586, 5.273, 9.051], [12.644, 4.745, 7.959], [8.522, 5.235, 10.555], [4.996, 10.039, 10.473], [2.806, 2.827, 2.765], [3.969, 2.229, 14.039], [1.298, 5.937, 5.898], [9.866, 13.142, 5.036], [4.512, 5.621, 0.616], [10.677, 11.84, 13.083], [7.441, 0.187, 6.882], [12.424, 1.257, 5.933], [3.632, 8.42, 3.976], [1.053, 13.144, 6.0], [1.121, 11.656, 9.732], [1.913, 8.377, 11.294], [9.447, 12.485, 1.671], [6.882, 8.646, 2.858], [8.776, 9.114, 10.98], [10.108, 7.657, 7.742], [3.517, 5.063, 2.673], [12.678, 7.208, 11.395], [6.654, 5.103, 5.02], [4.744, 4.569, 6.361], [11.779, 5.199, 12.143], [5.514, 1.568, 10.846], [10.784, 1.895, 2.396], [7.439, 12.927, 10.695], [3.155, 8.742, 7.671], [6.299, 7.201, 8.476], [3.872, 13.102, 1.439], [5.53, 8.866, 12.469], [9.398, 0.746, 13.51], [0.111, 9.609, 5.156], [10.336, 14.34, 8.886], [4.981, 10.121, 14.31], [13.937, 8.438, 8.265], [6.507, 11.862, 4.201], [12.575, 11.836, 7.371], [8.4, 5.142, 2.302], [0.129, 9.267, 2.817], [0.047, 0.531, 2.71], [4.493, 12.255, 7.523], [10.67, 8.388, 2.028], [11.417, 14.106, 13.301], [4.817, 5.34, 11.645], [7.054, 0.898, 2.329], [9.993, 9.751, 3.872], [10.842, 5.471, 4.744], [13.753, 4.58, 2.882], [1.419, 0.931, 11.634], [1.503, 2.448, 6.467]]}}, "structure_relaxed_by_dft": {"cubic_cell_side_angstrom": 14.448, "positions_angstrom": {"Ge": [[8.249, 13.129, 8.49], [10.484, 5.325, 7.066], [2.367, 9.825, 2.464], [11.274, 13.823, 6.776], [2.006, 8.173, 5.62], [12.276, 0.637, 3.613], [6.253, 5.113, 9.753], [1.618, 7.677, 9.032], [14.415, 13.038, 8.109], [8.462, 7.264, 9.399], [7.242, 10.598, 9.954], [5.687, 13.378, 5.831], [6.948, 5.23, 0.485], [9.144, 0.374, 1.386], [13.642, 6.494, 6.808], [0.561, 2.803, 2.027], [3.787, 0.726, 12.169], [1.585, 13.025, 11.573], [8.538, 7.501, 1.649], [13.554, 5.085, 0.603], [6.098, 13.091, 2.226], [0.424, 6.751, 12.09], [2.594, 0.413, 6.337], [5.533, 3.223, 12.579]], "Se": [[0.191, 12.554, 13.45], [12.262, 7.228, 5.001], [3.928, 12.829, 12.087], [11.755, 12.755, 3.664], [2.682, 9.603, 0.132], [1.236, 4.669, 11.337], [3.626, 14.334, 8.419], [7.927, 7.133, 13.847], [13.839, 10.431, 12.934], [13.622, 0.652, 9.023], [7.994, 10.894, 7.688], [7.384, 12.082, 0.493], [2.655, 12.101, 3.213], [8.255, 8.447, 4.766], [5.356, 3.354, 8.316], [7.624, 3.361, 13.655], [12.08, 10.978, 11.463], [1.068, 2.053, 8.67], [8.034, 3.281, 5.397], [0.026, 3.091, 14.155], [8.812, 3.729, 7.581], [0.55, 6.907, 0.015], [11.284, 5.44, 0.005], [4.357, 0.588, 4.756], [1.61, 5.283, 9.027], [12.626, 4.708, 7.967], [8.552, 5.192, 10.571], [4.975, 9.943, 10.436], [2.845, 2.883, 2.808], [3.979, 2.183, 14.027], [1.356, 5.883, 5.941], [9.82, 13.135, 5.01], [4.526, 5.602, 0.561], [10.589, 11.693, 13.086], [7.424, 0.197, 6.877], [12.326, 1.325, 5.901], [3.647, 8.375, 3.927], [0.994, 13.147, 5.972], [1.098, 11.639, 9.685], [1.931, 8.401, 11.241], [9.422, 12.457, 1.668], [6.884, 8.696, 2.842], [8.802, 9.086, 10.927], [10.091, 7.614, 7.722], [3.482, 5.133, 2.629], [12.634, 7.182, 11.358], [6.544, 5.018, 5.029], [4.668, 4.56, 6.465], [11.814, 5.16, 12.174], [5.666, 1.541, 10.909], [10.737, 1.911, 2.322], [7.441, 12.847, 10.704], [3.173, 8.784, 7.601], [6.286, 7.085, 8.452], [3.809, 13.024, 1.42], [5.542, 8.781, 12.431], [9.33, 0.718, 13.439], [0.104, 9.551, 5.066], [10.285, 14.289, 8.884], [5.015, 10.093, 14.259], [13.939, 8.42, 8.209], [6.43, 11.807, 4.218], [12.518, 11.843, 7.343], [8.378, 5.225, 2.386], [0.117, 9.119, 2.74], [0.077, 0.593, 2.779], [4.412, 12.302, 7.526], [10.692, 8.406, 2.074], [11.31, 13.975, 13.282], [4.866, 5.323, 11.707], [6.975, 0.875, 2.342], [9.974, 9.771, 3.914], [10.842, 5.334, 4.74], [13.862, 4.663, 2.929], [1.498, 0.959, 11.57], [1.431, 2.479, 6.391]]}}, "run_times": ["melt and quench on a learned NEP in LAMMPS, and an anneal on PET-MAD-S 1.6, 6 runs (100 atoms): 842 to 1,371 s each on 4 vCPUs (AMD EPYC).", "r²SCAN+rVV10 relaxation in VASP, 6 runs (100 atoms): 357 to 792 s each on 16 vCPUs (AMD EPYC, Intel Xeon).", "r²SCAN response to a field in VASP, 4 runs (100 atoms): 1,113 to 3,768 s each on 16 vCPUs (AMD EPYC, Intel Xeon).", "r²SCAN+rVV10 force constants in VASP, 4 runs (100 atoms): 443 to 735 s each on 16 vCPUs (AMD EPYC, Intel Xeon).", "r²SCAN+rVV10 elastic constants in VASP, 6 runs (100 atoms): 684 to 1,395 s each on 16 vCPUs (AMD EPYC, Intel Xeon).", "HSE06 levels in VASP, 4 runs (100 atoms): 178 to 234 s each on 16 vCPUs (AMD EPYC, Intel Xeon).", "r²SCAN optical spectrum in VASP, 4 runs (100 atoms): 435 to 684 s each on 16 vCPUs (AMD EPYC, Intel Xeon)."]}